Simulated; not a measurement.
{"formula": "ZrTi2AuN", "space_group": "P4/mmm", "property": "Mössbauer parameters", "of": {"nucleus": "197Au"}, "method": {"name": "r²SCAN", "program": "dft", "known_error": "Those of linear gold(I) were 11 to 38% too small, and those of square-planar gold(III) up to 1.9 mm/s off, most of all where the measured one is near zero. These runs use the DFT code's usual PAW data, as the ground state did."}, "notes": ["The hyperfine field rests on the calculated magnetic order, leaves out its orbital and dipolar parts, which can be as large, and isn't given as a value. It has hardly been tested at this nucleus, and may be several times off.", "Spin–orbit coupling is left out, which can move the gradients at and beside Au. In our tests it moved some heavy elements' by next to nothing, and Bi's in Bi₂Se₃ by over half.", "The gradients are those of the magnetic state, whose order, uneven filling of the orbitals or slight distortion can give a site a gradient or an asymmetry that the structure's symmetry forbids.", "The line was fitted to shifts from −1.47 to +2.45 mm/s, so one outside that range may be further off.", "The remaining notes are on the crystal's structure and ground state.", "r²SCAN can give a metal moments that are too large, or that the real one lacks, and can choose the wrong order."], "structure": {"cell": {"a": 4.128, "c": 4.468}, "sites": [["Zr", "1a", 0, 0, 0], ["Ti", "2e", 0, 0.5, 0.5], ["Au", "1c", 0.5, 0.5, 0], ["N", "1b", 0, 0, 0.5]], "relaxed_in": "r²SCAN", "starting_structure": "a calculated one from the Alexandria database"}, "values": {"sites": {"Au": {"isomer_shift_mm_per_s": null, "quadrupole_splitting_mm_per_s": 0.34, "Vzz_1e21_V_per_m2": 3.18, "asymmetry": 0, "Vzz_axis": "along c", "contact_hyperfine_field_T": null}}}, "ground_state": {"method": "r²SCAN", "program": "dft", "energy_above_hull_meV_per_atom": 26, "magnetic_order": "antiferromagnetic"}, "notes_on_the_results": {"notes": ["The parameters are for atoms at rest. Velocities are for the γ ray of 77.3 keV. The splitting has the sign of eQVzz, for the ground level's tabulated quadrupole moment Q of +547 mb (Stone, IAEA, INDC(NDS)-0833, 2021).", "At Au the isomer shift comes out as +4.65 mm/s.", "At Au the calculation gives a contact hyperfine field of zero.", "By Löwdin's projections in the DFT code, Au's d orbitals hold 9.50 electrons, and dxy + dx²−y² − (dxz + dyz)/2 − dz² is −0.02, with z along the axis of Vzz. These counts move charge from anions to cations, so they compare only between sites with like neighbours, and to about 0.03 electron. A positive imbalance makes Vzz more positive, but uneven p orbitals, which aren't counted, often outweigh it.", "The isomer shift is against a source in Pt, from the density at the nucleus by a straight line that is fitted to the measured shifts of 12 sites. It misses those by nearly a fifth of their range, so the shift isn't given as a value."]}, "run_times": {"this_property": ["r²SCAN single point with electric field gradients (10 atoms, 2,700 k-points, spin-polarised): 46 s on 16 vCPUs (Intel Xeon).", "r²SCAN single point with electric field gradients on a coarser k-mesh as a check (10 atoms, 1,210 k-points, spin-polarised): 3.5 min on 4 vCPUs (Intel Xeon).", "r²SCAN single point (10 atoms, 576 k-points, spin-polarised): 42 s on 4 vCPUs (AMD EPYC).", "Together these used 29 vCPU-minutes."]}}